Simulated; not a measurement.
{"formula": "SrNiO3", "space_group": "P6_3/mmc", "property": "Seebeck coefficient against doping and temperature", "of": {"carriers": "electrons"}, "method": {"name": "Boltzmann equation at a constant relaxation time, on r²SCAN+U's bands with spin–orbit coupling", "program": "The DFT code and BoltzTraP2 26.3.1", "known_error": "In our only tests with gaps over 1 eV in r²SCAN, on three oxides and TiCoSb, whose gaps reach 2.2 eV, it fell short of all 14 measured coefficients, typically by a third."}, "notes": ["BoltzTraP2 interpolated the bands from 109 k-points that symmetry leaves distinct, and misses further points near the edges by about 3 meV.", "Each mass is that of one parabolic band with as many electrons and the same conductivity or Seebeck coefficient.", "The values without an axis are for grains of all orientations side by side.", "While one sign of carrier conducts, the coefficient depends on how the relaxation time changes with energy, and not on its length. The second set of values has scattering in proportion to the density of states, which in doped crystals missed measurements by more, nearly always falling short, and sometimes had the wrong sign.", "Doping only moves the Fermi level in the static crystal's bands, which is crude at 10²¹ per cm³. Phonon drag and polarons are left out, and whether the crystal can be so doped or so heated isn't calculated.", "The remaining notes are on the crystal's structure and ground state.", "In a compound of low-spin Fe, Co or Ni without moments, the gap in r²SCAN+U can be too wide as well as too narrow."], "caution": "Some of these results are doubtful; see the notes after them.", "values": {"net_doping_per_cm3": [1e+18, 1e+19, 1e+20, 1e+21], "seebeck_coefficient_microvolt_per_K": {"300 K": [-703, -504, -308, -129], "600 K": [-786, -588, -390, -198], "900 K": [-832, -634, -436, -240]}, "seebeck_coefficient_with_scattering_by_density_of_states_microvolt_per_K": {"300 K": [-641, -443, -249, -77], "600 K": [-728, -530, -332, -142], "900 K": [-778, -581, -383, -188]}, "seebeck_coefficient_by_axis_microvolt_per_K": {"a": {"300 K": [-699, -500, -304, -122], "600 K": [-779, -581, -383, -191], "900 K": [-828, -631, -433, -238]}, "c": {"300 K": [-708, -509, -314, -137], "600 K": [-793, -595, -397, -205], "900 K": [-835, -637, -439, -242]}}, "conductivity_over_relaxation_time_1e18_per_ohm_m_s": {"300 K": [0.017, 0.17, 1.6, 15], "600 K": [0.012, 0.12, 1.2, 11], "900 K": [0.0086, 0.086, 0.86, 8.0]}, "conductivity_over_relaxation_time_by_axis_1e18_per_ohm_m_s": {"a": {"300 K": [0.014, 0.14, 1.4, 12], "600 K": [0.0095, 0.095, 0.94, 8.4], "900 K": [0.0066, 0.066, 0.66, 6.1]}, "c": {"300 K": [0.022, 0.22, 2.2, 20], "600 K": [0.017, 0.17, 1.7, 16], "900 K": [0.013, 0.13, 1.3, 12]}}, "undoped_seebeck_coefficient_microvolt_per_K": {"900 K": -77}, "undoped_seebeck_coefficient_with_scattering_by_density_of_states_microvolt_per_K": {"900 K": 603}, "undoped_seebeck_coefficient_by_axis_microvolt_per_K": {"a": {"900 K": 151}, "c": {"900 K": -464}}, "undoped_conductivity_over_relaxation_time_1e18_per_ohm_m_s": {"900 K": 0.00023}, "undoped_conductivity_over_relaxation_time_by_axis_1e18_per_ohm_m_s": {"a": {"900 K": 0.00022}, "c": {"900 K": 0.00026}}, "undoped_carriers_of_each_sign_per_cm3": {"900 K": 1.4e+16}, "fermi_level_above_the_conduction_band_bottom_eV": {"300 K": [-0.15, -0.09, -0.03, 0.06], "600 K": [-0.36, -0.24, -0.12, 0.01], "900 K": [-0.6, -0.42, -0.24, -0.05]}, "conductivity_mass_in_electron_masses": {"300 K": [1.7, 1.7, 1.7, 1.9], "600 K": [2.3, 2.3, 2.4, 2.6], "900 K": [3.3, 3.3, 3.3, 3.5]}, "seebeck_mass_in_electron_masses": {"300 K": [5.1, 5.1, 5.1, 5.0], "600 K": [4.8, 4.8, 4.8, 4.7], "900 K": [4.6, 4.6, 4.6, 4.5]}, "highest_power_factor_over_relaxation_time_1e10_W_per_m_K2_s": {"300 K": 25, "600 K": 42, "900 K": 46}, "doping_at_that_power_factor_per_cm3": {"300 K": 7e+20, "600 K": 1e+21, "900 K": 1e+21}, "seebeck_coefficient_at_that_power_factor_microvolt_per_K": {"300 K": -159, "600 K": -198, "900 K": -240}, "gap_of_these_bands_eV": 1.75}, "structure": {"cell": {"a": 5.379, "c": 4.734}, "sites": [["Sr", "2c", "1/3", "2/3", 0.25], ["Ni", "2a", 0, 0, 0], ["O", "6h", 0.8459, 0.6918, 0.25]], "relaxed_in": "r²SCAN+U (U = 2.4 eV on Ni)", "starting_structure": "a calculated one from the Materials Cloud three-dimensional crystals database, as copied in the data set Massive Atomic Diversity"}, "ground_state": {"method": "r²SCAN+U", "program": "dft", "energy_above_hull_meV_per_atom": 17, "magnetic_order": "none"}, "notes_on_the_results": {"notes": ["The bands have a gap of 1.76 eV, against a gap of 1.75 eV without spin–orbit coupling.", "Within 0.3 eV of their bottom, the conduction bands have minima at a point near k = (0.5, 0, 0.37) (6 valleys), at Γ (one valley, 0.18 eV higher) and at Γ (one valley, 0.21 eV higher). Here k is in the reciprocal axes of the conventional cell. Valleys with a barrier of under 15 meV between them count as one.", "The undoped values hang on the gap, and the coefficient above all on the assumption that electrons and holes have the same relaxation time. At 900 K the two sets disagree even in its sign, so the bands alone don't settle it. At 900 K they hold only for a perfect crystal, since a real one's defects can outnumber so few carriers. At 900 K the coefficient can be tens of μV/K off, since the sums count no state over 18 kT from the Fermi level. At 300 and 600 K the gap is too wide for the sums to give them.", "The highest power factor is sought among the dopings of 10¹⁷ to 10²¹ per cm³ that give the coefficient the carriers' own sign, and leave the Fermi level within 0.5 eV of the gap. At 600 and 900 K it is still rising at one of those limits.", "The remaining notes are on the crystal's structure and ground state.", "The crystal lies 17 meV per atom above another structure of this formula, one from our own calculations in space group Pnma."]}, "run_times": {"this_property": ["r²SCAN+U+SOC single point with band energies, 3 runs (10 atoms, 5×5×5 k-mesh): from 13 s (bands at 21 k-points) to 21 s (bands at 88 k-points) on 16 vCPUs (AMD EPYC), summing to 48 s.", "BoltzTraP2, band interpolation and Boltzmann transport (10 atoms, 12 bands, 109 irreducible k-points): 9 s on 4 vCPUs (AMD EPYC).", "BoltzTraP2, band interpolation and search for valleys (10 atoms, 12 bands, 109 irreducible k-points): 5 s on 4 vCPUs (AMD EPYC).", "Together these used 14 vCPU-minutes."]}}